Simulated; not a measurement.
{"fragment": "Mo((CH3)3CN)2", "formula": "MoC8H18N2", "face": "tetragonal MoSi₂(112)", "about": "Part of a network of reactions for the thermal atomic layer deposition of MoSi2 on itself. The slab was cut from the crystal at rev-vdW-DF2's lattice (a = 3.215, c = 7.867 Å), and is 8.3 Å thick, with its lowest 57% of atoms held and Si outermost. In rev-vdW-DF2 it had the lowest surface energy of 19 endings of 9 low-index faces that aren't polar, each in its smallest cell, at chemical potentials midway between those of the film's equilibria with its two neighbouring solids. In rev-vdW-DF2's tests of this slab with Cl, CO and an adatom, a finer k-mesh than the energies' moved an energy of adsorption by up to 0.02 eV (1.8%), a wider cell (where the site was the same) by 0.03 eV (2.3%), and more held layers by 0.09 eV (7.4%), where the percentages are of those energies' mean size. Its outer atoms shift off their symmetric places, in patterns that lie within 0.02 eV a cell of one another. The film is taken to be this form of the crystal, though it may grow in another, or be amorphous.", "method": "Plane-wave PAW DFT. rev-vdW-DF2 made the structures and vibrations, from starts that learned potentials proposed, and r²SCAN+rVV10, optB88-vdW and RPBE are single points on those structures. optB88-vdW is close kin to rev-vdW-DF2, so their agreement shows little, and RPBE has no dispersion, so it binds large fragments too weakly. A star marks what is adsorbed. Each fragment is alone in its cell on a clean face, where a film that grows is crowded and rough. Energies are electronic, with no zero-point energy unless they say so. The slab is Mo32Si80, with its lowest 64 atoms held, in a cell of 1.65 nm² by 27.5 Å, with a dipole correction. Its k-mesh is 2×2 shifted for structures and 2×2 shifted for energies, which are extrapolated from a Gaussian smearing of 0.2 eV. Each energy had a search for lower electronic states. rev-vdW-DF2's also tested for a magnet, and the other methods have spin only where it found one. Free molecules and solids were relaxed in rev-vdW-DF2 too, in cells and meshes of their own, and each method has one cutoff for them and the slab. Atoms count as bonded within 1.22 times the sum of their covalent radii plus 0.1 Å, and hollows of different stacking aren't told apart. Wavenumbers are with the slab held still, so by the reduced mass the stretch of a bond to one of its atoms is too low, by up to about half where that atom is much the lighter.", "search": "The learned potential PET-MAD relaxed 112 starts, which were made by docking it at random sites. It then tried 96 changes to the lowest. Another learned potential relaxed 144 more starts. DFT relaxed 4 of the proposed structures.", "known_errors": ["Against 9 binding energies of H, O and small molecules on Ru, Rh and Ir, derived from measurements, the mean absolute error was 0.33 eV (29% of the mean size) in rev-vdW-DF2, 0.49 (43%) in r²SCAN+rVV10, 0.33 (29%) in optB88-vdW and 0.29 (25%) in RPBE. In rev-vdW-DF2, all of them were too strong. RPBE's error is mostly that of NH₃ and two alkanes, which it binds too weakly or not at all. In rev-vdW-DF2, 7 differences between them of over 0.2 eV (0.61 on average) were 25% off, and 100% had the right sign. So rev-vdW-DF2 missed our pass mark (0.2 eV and 25%, with differences under 50% off and 85% right in sign). Trends between faces are barely tested. No measured case had a halogen, a precursor or a large ligand, or was on Mo or a compound.", "In all 26 whole reactions that were checked against tabulated enthalpies (of metal halides, carbonyls and RuO₄), all four methods put the way from the gaseous precursor to the film too far uphill, by a mean 1.6 to 1.9 eV a molecule (47% to 57% of the mean size). Their spread doesn't show this error, and how it's shared among the steps is unknown.", "A random 75 early fragments were searched again, about three times as hard and from another seed. In rev-vdW-DF2 that found a state over 0.1 eV lower (3% of a mean formation energy) in 6 of them, by at most 0.8 eV. The larger ones among them had had about 50 to 65 starts on PET-MAD, where later ones have 112."], "first_starts_that_became_something_else_on_PET-MAD": {"Mo((CH3)3CN)* + (CH3)3CN*": 2}, "formation_energy_eV": {"reaction": "Mo(solid) + 8 CH4(g) + 2 NH3(g) → Mo((CH3)3CN)2* + 10 H2(g)", "rev-vdW-DF2": 3.99, "r²SCAN+rVV10": 4.52, "optB88-vdW": 3.78, "RPBE": 7.37, "range": "3.59 eV, 73% of their mean size (0.74 eV without RPBE)", "signs": "agree"}, "in_rev-vdW-DF2": {"bonded": "Mo to 2 Mo and 5 Si; N to 1 Mo and 1 Si; N to 1 Si", "bonds_to_the_slab_Å": {"Mo1–Si(s)": [2.51, 2.52, 2.52, 2.58, 3.14], "Mo1–Mo(s)": [3.14, 3.17], "N15–Si(s)": [1.72], "N15–Mo(s)": [2.38], "N29–Si(s)": [1.77]}, "own_bonds_Å": {"C2–C6": 1.54, "C6–C7": 1.53, "C6–C11": 1.53, "Mo1–N15": 2.12, "C6–N15": 1.49, "C16–C20": 1.54, "C20–C21": 1.53, "C20–C25": 1.54, "Mo1–N29": 1.99, "C20–N29": 1.48}, "bader_charge_e": -1.58, "bader_charges_e": {"Mo1": 0.76, "C2": 0.01, "C6": 0.34, "C7": 0.01, "C11": 0.01, "N15": -1.55, "C16": 0.02, "C20": 0.37, "C21": 0.02, "C25": 0.01, "N29": -1.49}, "work_function_eV": {"clean": 4.59, "with_it": 3.84}, "d_band_centre_of_the_bonded_atoms_when_clean_eV": -0.28, "largest_move_of_a_slab_atom_Å": 0.27, "poses_and_their_eV_above_it_on_the_structures_mesh": [["Mo to 2 Mo and 5 Si; N to 1 Mo and 1 Si; N to 1 Si", 0.0], ["Mo to 2 Mo and 5 Si; N to 1 Mo and 1 Si; N to 1 Si", 0.03], ["Mo to 2 Mo and 5 Si; N to 1 Si (×2)", 0.07]], "structure_Å": "Mo1 0.00 0.00 0.76; C2 2.33 -0.85 3.24; H3 3.37 -0.74 2.89; H4 2.35 -1.12 4.31; H5 1.83 0.12 3.14; C6 1.60 -1.94 2.42; C7 2.37 -3.25 2.55; H8 3.38 -3.17 2.10; H9 1.84 -4.08 2.05; H10 2.49 -3.52 3.61; C11 0.16 -2.12 2.92; H12 -0.34 -2.94 2.37; H13 0.13 -2.34 4.00; H14 -0.44 -1.20 2.78; N15 1.53 -1.45 1.02; C16 -0.51 3.30 3.45; H17 -0.55 4.09 2.69; H18 -0.93 3.69 4.39; H19 0.55 3.04 3.61; C20 -1.31 2.06 2.99; C21 -1.26 0.98 4.07; H22 -1.68 1.36 5.00; H23 -1.85 0.10 3.76; H24 -0.22 0.66 4.26; C25 -2.77 2.45 2.74; H26 -3.23 2.84 3.66; H27 -2.85 3.23 1.96; H28 -3.35 1.57 2.40; N29 -0.69 1.59 1.73; Si(s) 0.09 -0.02 -1.74; Mo(s) 0.86 -2.45 -1.05; Mo(s) -2.34 0.76 -1.18; Si(s) -1.56 -1.61 -0.39; Si(s) 1.68 1.55 -0.45; Si(s) 2.83 -1.08 -0.05; Si(s) -0.73 2.33 0.13"}, "run_times": ["a search for a fragment's poses with the learned potential PET-MAD (141 atoms): 1,834 s on 16 vCPUs (AMD EPYC).", "relaxations with a learned potential, and not DFT (141 atoms): 39 s on one shared H100.", "rev-vdW-DF2 relaxation of a slab, 5 runs (112 to 141 atoms): 64 to 672 s each on 16 vCPUs (AMD EPYC).", "rev-vdW-DF2 single point on a slab, with a search for lower electronic states, 3 runs (112 to 141 atoms): 41 to 309 s each on 16 vCPUs (AMD EPYC).", "r²SCAN+rVV10 single point on a slab, with a search for lower electronic states, 2 runs (112 to 141 atoms): 120 to 180 s each on 16 vCPUs (AMD EPYC).", "optB88-vdW single point on a slab, with a search for lower electronic states, 2 runs (112 to 141 atoms): 40 s each on 16 vCPUs (AMD EPYC).", "RPBE single point on a slab, with a search for lower electronic states, 2 runs (112 to 141 atoms): 36 to 49 s each on 16 vCPUs (AMD EPYC).", "rev-vdW-DF2 force constants of an adsorbate by finite differences in the DFT code, 5 runs (141 atoms): 721 to 1,391 s each on 16 vCPUs (AMD EPYC)."]}